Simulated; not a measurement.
{"formula": "PbFeMo2O8", "space_group": "C2/m", "property": "relaxed structure and formation energy", "method": {"name": "r²SCAN+U (U = 2.5 eV on Fe and 2.7 eV on Mo)", "program": "dft", "known_error": "On oxides and halides with a U in our tests, it missed measured formation enthalpies by 0.03 eV per atom and volumes by 1% on average. Its competing phases and elements may have used any of our builds. Put on one zero, their energies agreed within 0.13 meV per atom in nine of ten, but about one magnetic run in fifty ended in another state."}, "notes": ["A learned potential took the relaxation's first steps, and DFT finished it. No distortion of lower symmetry was looked for, except any that an order of spins or orbitals brings, so the crystal may be unstable against one.", "The values with spin–orbit coupling rest on a further run, with no atom moved and the spins started along c. All the others leave it out. In our tests on four compounds of Pb, formation energies lay 0.12 eV per atom below measured enthalpies on average without the coupling, and 0.03 below with it.", "The hull is built from a list of measured and predicted phases of these elements, in the same method. Most of those were relaxed by a learned potential and then loosely by DFT, which in a few left the potential's cell as it was.", "The energies of the metals with a U, and of O₂, F₂ and Cl₂, each have a shift that is fitted to measured formation enthalpies.", "A label such as O1 counts that element's sites, in the structure's order.", "The formation energy is relative to fcc Pb, Fe's fitted energy, Mo's fitted energy and O₂'s fitted energy.", "Our list of phases has no other structure of this formula, so none was compared.", "In our tests on oxides, the gap in r²SCAN with a U missed measured ones by 0.5 eV on average, and was about as often too wide as too narrow.", "With spin–orbit coupling a gap in r²SCAN+U is usually too narrow, so it needn't be nearer the real one than the gap without.", "r²SCAN+U can choose the wrong magnetic order, or give one to a crystal that really has none.", "With a U, an order of the d orbitals can distort a crystal far more than it really does."], "caution": "Some of these results are doubtful; see the notes after them.", "structure": {"cell": {"a": 10.018, "b": 5.81, "c": 6.661, "beta": 90.72}, "sites": [["Pb", "2a", 0, 0, 0], ["Fe", "2c", 0, 0, 0.5], ["Mo", "4i", 0.3348, 0, 0.2255], ["O", "4i", 0.1656, 0, 0.3036], ["O", "4i", 0.3325, 0, 0.9654], ["O", "8j", 0.0796, 0.2456, 0.6959]], "relaxed_in": "r²SCAN+U (U = 2.5 eV on Fe and 2.7 eV on Mo)", "before_relaxation": {"source": "a calculated one from the Alexandria database", "space_group": "P-3m1", "cell": {"a": 5.911, "c": 6.699}, "sites": [["Pb", "1a", 0, 0, 0], ["Fe", "1b", 0, 0, 0.5], ["Mo", "2d", "1/3", "2/3", 0.226], ["O", "2d", "1/3", "2/3", 0.9638], ["O", "6i", 0.1635, 0.8365, 0.3034]]}}, "values": {"formation_energy_eV_per_atom": -1.809, "energy_above_hull_meV_per_atom": 62, "band_gap_eV": 1.73, "gap_is_direct": false, "least_direct_gap_eV": 1.77, "density_g_per_cm3": 4.99, "volume_Å3_per_atom": 16.15, "magnetic_order": "ferromagnetic", "kind_of_order_is_decided_in_this_method": false, "net_moment_μB_per_formula_unit": 4.0, "formation_energy_with_spin_orbit_eV_per_atom": -1.778, "band_gap_with_spin_orbit_eV": 1.44, "dimensions_of_bonding": 3, "is_polar": false, "nearest_neighbours_Å": {"Mo–O": 1.73, "Fe–O": 2.09, "Pb–O": 2.6}, "neighbours": {"Pb": "6 O (2 at 2.60 and 4 at 2.61 Å)", "Fe": "6 O (4 at 2.09 and 2 at 2.13 Å) [FeO₆ octahedron, angles 85 to 95°]", "Mo": "4 O (1 at 1.73 and 3 at 1.78 Å) [MoO₄ tetrahedron]", "O1": "1 Mo at 1.78 Å, 1 Fe at 2.13 Å (Mo–O–Fe 159°) and 1 Pb at 2.60 Å", "O2": "1 Mo at 1.73 Å", "O3": "1 Mo at 1.78 Å, 1 Fe at 2.09 Å (Mo–O–Fe 158°) and 1 Pb at 2.61 Å"}, "shortest_distances_of_other_pairs_Å": {"Pb–Fe": 3.33, "Pb–Mo": 3.66, "Fe–Mo": 3.8}, "lowest_mixture_of_other_formulas": [{"formula": "PbMoO4", "space_group": "I4_1/a", "share_of_atoms": 0.5, "formation_energy_eV_per_atom": -1.881, "structure_is_from": "the Materials Project"}, {"formula": "Fe2Mo3O12", "space_group": "Pbcn", "share_of_atoms": 0.236, "formation_energy_eV_per_atom": -1.854, "structure_is_from": "the Materials Project"}, {"formula": "Fe2O3", "space_group": "R-3c", "share_of_atoms": 0.139, "formation_energy_eV_per_atom": -1.703, "structure_is_from": "the Materials Project"}, {"formula": "MoO2", "space_group": "P4_2/mnm", "share_of_atoms": 0.125, "formation_energy_eV_per_atom": -2.052, "structure_is_from": "the Materials Project"}], "energy_above_that_mixture_meV_per_atom": 62}, "notes_on_the_results": {"notes": ["The lowest orders that were compared lie within 1 meV per magnetic atom of each other, so in this method the crystal would order only below about 10 K, if at all, unless other pairs of spins couple more strongly.", "The crystal's relaxation began in space group P-3m1 with 12 atoms in the primitive cell, and didn't keep that symmetry.", "Through its 6 O, Pb shares faces with 2 Fe, and corners with 6 Mo. Through its 6 O, Fe shares faces with 2 Pb, and corners with 6 Mo. Through its 4 O, Mo shares corners with 3 Pb and 3 Fe.", "The magnetic order is undecided, since the lowest states are too close to rank with confidence.", "The gap depends on the order: in r²SCAN+U and on the same k-points, another state, with opposed spins and no net moment, has a gap that is 0.07 eV wider.", "Occupations of the d shells' natural orbitals, out of 1 for each spin, with U = 2.5 eV on Fe and 2.7 eV on Mo: Fe, majority 1.00, 0.99 × 2, 0.98 × 2 and minority 0.96, 0.11, 0.09, 0.03 × 2; Mo, majority 0.40 × 5 and minority 0.40 × 2, 0.39 × 2, 0.38.", "The electrons with a U may settle in several states, and this is the lowest that a search found in this cell. The orbitals with a U have less symmetry than the starting structure, and the atoms were free to follow.", "The band gap is indirect, from Γ to the zone-boundary point k = (0, 0, 0.5). Both edges of the gap belong to the minority spin. The least direct gap within one spin lies at the zone-boundary point k = (0, 0, 0.5). Here k is in the reciprocal axes of the conventional cell."]}, "run_times": {"relaxation_and_ground_state": ["The learned potential PET-OMat, first guess at the structure, which DFT may not use (12 atoms): 7 s on 4 vCPUs (AMD EPYC).", "r²SCAN+U single point (12 atoms, 4×4×4 k-mesh, spin-polarised): 45 s on 4 vCPUs (Intel Xeon).", "r²SCAN+U search for the lowest filling of the orbitals, 3 runs (12 atoms, 18 k-points, spin-polarised, light settings): 20 s to 5.5 min each on 4 vCPUs (Intel Xeon), summing to 7.8 min.", "r²SCAN+U single point, 17 runs: from 12 s (12 atoms, 36 k-points, light settings) to 2.4 min (12 atoms, 4×4×4 k-mesh, spin-polarised) on 4 vCPUs (Intel Xeon), summing to 9.2 min.", "r²SCAN+U single point, 2 runs (24 atoms, 18 k-points, spin-polarised, light settings): 11 to 17 s each on 16 vCPUs (Intel Xeon).", "r²SCAN+U relaxation, 6 runs (spin-polarised): from 7 s (12 atoms, 48 k-points, 2 steps) to 50 s (12 atoms, 4×4×4 k-mesh, 10 steps) on 16 vCPUs (Intel Xeon), summing to 3.1 min.", "r²SCAN+U single point with band energies, 2 runs (12 atoms, 240 k-points, spin-polarised): 11 s (bands at 10 k-points) and 29 s (bands at 78 k-points) on 16 vCPUs (Intel Xeon).", "r²SCAN+U single point with band energies (12 atoms, 36 k-points, bands at 10 k-points, spin-polarised): 28 s on 4 vCPUs (Intel Xeon).", "r²SCAN+U+SOC single point with band energies, 2 runs (12 atoms, 36 k-points): 16 s (bands at 10 k-points) and 21 s (with a search for the band edges over many further k-points) on 16 vCPUs (Intel Xeon).", "Together these used 2.5 vCPU-hours."]}}